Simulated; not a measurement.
{"formula": "V2MnCoIr2Al2", "space_group": "P-4m2", "property": "Mössbauer parameters", "of": {"nucleus": "193Ir"}, "method": {"name": "r²SCAN", "program": "dft", "known_error": "These runs use the DFT code's usual PAW data, as the ground state did."}, "notes": ["The hyperfine field rests on the calculated magnetic order, leaves out its orbital and dipolar parts, which can be as large, and isn't given as a value. It has hardly been tested at this nucleus, and may be several times off.", "Spin–orbit coupling is left out, which can move the gradients at and beside Ir. In our tests it moved some heavy elements' by next to nothing, and Bi's in Bi₂Se₃ by over half.", "The gradients are those of the magnetic state, whose order, uneven filling of the orbitals or slight distortion can give a site a gradient or an asymmetry that the structure's symmetry forbids.", "The remaining notes are on the crystal's structure and ground state.", "r²SCAN puts the magnetic metals Cr, Fe and Co too low in energy beside many of their compounds, so one that has been made can seem unstable, most of all where that element is among its competing phases.", "r²SCAN can give a metal moments that are too large, or that the real one lacks, and can choose the wrong order."], "caution": "The crystal's structure or ground state is in some doubt; see the notes after the results.", "values": {"sites": {"Ir1": {"isomer_shift_mm_per_s": 1.26, "quadrupole_splitting_mm_per_s": -0.5, "Vzz_1e21_V_per_m2": -3.22, "asymmetry": 0, "Vzz_axis": "along c", "contact_hyperfine_field_T": null}, "Ir2": {"isomer_shift_mm_per_s": 1.1, "quadrupole_splitting_mm_per_s": 0.55, "Vzz_1e21_V_per_m2": 3.57, "asymmetry": 0, "Vzz_axis": "along c", "contact_hyperfine_field_T": null}}, "mean_isomer_shift_mm_per_s": 1.18}, "structure": {"cell": {"a": 4.208, "c": 5.967}, "sites": [["V", "2g", 0, 0.5, 0.2454], ["Mn", "1a", 0, 0, 0], ["Co", "1c", 0.5, 0.5, 0.5], ["Ir", "1b", 0.5, 0.5, 0], ["Ir", "1d", 0, 0, 0.5], ["Al", "2g", 0, 0.5, 0.739]], "relaxed_in": "r²SCAN", "starting_structure": "a calculated one from the Open Quantum Materials Database"}, "ground_state": {"method": "r²SCAN", "program": "dft", "energy_above_hull_meV_per_atom": 44, "magnetic_order": "ferrimagnetic", "kind_of_order_is_decided_in_this_method": false}, "notes_on_the_results": {"notes": ["The parameters are for atoms at rest. Velocities are for the γ ray of 73 keV. The splitting has the sign of eQVzz, for the ground level's tabulated quadrupole moment Q of +751 mb (Stone, IAEA, INDC(NDS)-0833, 2021). A site's number counts its element's sites in the structure's order.", "At Ir1 the calculation gives a contact hyperfine field of −27.4 T, counted as positive along the crystal's net spin moment.", "At Ir2 the calculation gives a contact hyperfine field of −13.7 T, counted as positive along the crystal's net spin moment.", "By Löwdin's projections in the DFT code, Ir1's d orbitals hold 8.04 electrons, and dxy + dx²−y² − (dxz + dyz)/2 − dz² is −0.01, with z along the axis of Vzz; Ir2's d orbitals hold 8.09 electrons, and dxy + dx²−y² − (dxz + dyz)/2 − dz² is +0.01, with z along the axis of Vzz. These counts move charge from anions to cations, so they compare only between sites with like neighbours, and to about 0.03 electron. A positive imbalance makes Vzz more positive, but uneven p orbitals, which aren't counted, often outweigh it.", "The isomer shift is against Ir metal, from the density at the nucleus by a straight line that is fitted to the measured shifts of 7 sites. So few sites make the known error itself unsure, and five of them are complex ions, which we calculated in salts of our own choice.", "The remaining notes are on the crystal's structure and ground state.", "The magnetic order is undecided, since the lowest states are too close to rank with confidence."]}, "run_times": {"this_property": ["r²SCAN single point with electric field gradients (8 atoms, 3,600 k-points, spin-polarised): 5.2 min on 4 vCPUs (Intel Xeon).", "r²SCAN single point with electric field gradients on a coarser k-mesh as a check (8 atoms, 1,694 k-points, spin-polarised): 3.0 min on 4 vCPUs (Intel Xeon).", "r²SCAN single point (8 atoms, 810 k-points, spin-polarised): 98 s on 4 vCPUs (AMD EPYC).", "Together these used 40 vCPU-minutes."]}}